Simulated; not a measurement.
{"formula": "ZrOS", "space_group": "P2_13", "property": "piezoelectric response", "method": {"name": "r²SCAN, from the Berry phases and stresses of strained cells, the Born charges and the vibrations at Γ, at 0 K", "program": "dft", "known_error": "In our tests of r²SCAN on three crystals like wurtzite, d₃₃ was 2 to 20% from the measured one, and a soft crystal's coefficients, or those whose electrons' and atoms' parts largely cancel, can be much further off."}, "notes": ["The coefficients are the independent ones of one domain, in Voigt's notation, with x along a and y in the plane of a and b. e is for a held strain, and d for a free crystal.", "The remaining notes are on the crystal's structure and ground state.", "The gap in r²SCAN is typically 20 to 30% too narrow, by our tests."], "values": {"largest_longitudinal_e_C_per_m2": 0.66, "largest_longitudinal_d_pC_per_N": 5.4, "largest_shear_d_pC_per_N": 9.4, "size_of_hydrostatic_d_pC_per_N": 0.0, "largest_longitudinal_g_mV_m_per_N": 34.9, "largest_thickness_coupling_k2_percent": 1.3, "largest_shear_thickness_coupling_k2_percent": 3.4, "largest_clamped_film_e31f_C_per_m2": 0.67, "largest_harvesting_figure_GPa": 3.0, "e_C_per_m2": {"e14": -0.57}, "d_pC_per_N": {"d14": -9.4}, "elastic_constants_GPa": {"C11": 217, "C12": 106, "C44": 60.4}}, "structure": {"cell": {"a": 5.723}, "sites": [["Zr", "4a", 0.3213, 0.3213, 0.3213], ["O", "4a", 0.905, 0.905, 0.905], ["S", "4a", 0.5821, 0.5821, 0.5821]], "relaxed_in": "r²SCAN", "starting_structure": "a measured one from the Crystallography Open Database"}, "ground_state": {"method": "r²SCAN", "program": "dft", "energy_above_hull_meV_per_atom": 0, "magnetic_order": "none"}, "notes_on_the_results": {"notes": ["The longitudinal e is largest in size along [111], at −0.66 C/m². Of that, −0.28 comes from the electrons with the atoms held, and −0.38 from the atoms' shifts, to which the vibration at 273 cm⁻¹ (53% Zr and 43% S, by kinetic energy) gives −0.41.", "A plate's most nearly longitudinal thickness vibration has a coupling k² of up to 1.3%, with the plate's normal along [111]. Along it, the static permittivity with the cell held is 16.9, and the stiffness against stretching is 224 GPa. A shear thickness vibration's k² is up to 3.4%, with the normal along (x, y, z) = (0.71, 0.00, 0.71). Its motion is along (x, y, z) = (0.00, 1.00, 0.00), with an e of 0.57 C/m² in size and a stiffness at zero field of 60.4 GPa. The static permittivity along that normal is 16.9.", "In a film that its substrate holds in the plane, the transverse coefficient e₃₁,f, which is the charge on its faces for a stretch in the plane, is up to 0.67 C/m² in size, with the film's normal along (x, y, z) = (0.48, 0.48, 0.74). With that normal, e₃₁,f is +0.67 C/m² for a stretch along (x, y, z) = (0.71, −0.71, 0.00), against +0.41 for one across that. Of the +0.67, +0.28 comes from the electrons with the atoms held, and +0.39 from the atoms' shifts, to which the vibration at 273 cm⁻¹ (53% Zr and 43% S, by kinetic energy) gives +0.43. The harvesting figure e₃₁,f²/ε is up to 3.0 GPa, with the normal along (x, y, z) = (0.48, 0.48, 0.74), where the film's relative permittivity is 17.2.", "In size, the largest longitudinal d is 5.4 pC/N, along [111]. The largest voltage coefficient g of a plate with electrodes on its faces, which is d over the free crystal's permittivity, both along its normal, is 34.9 mV m/N, along [111]. The largest shear coefficient of any cut is 9.4 pC/N in size, with the field along [001], and the shear in the plane normal to the field. The crystal isn't polar, so an equal pressure on all sides gives no polarisation.", "The remaining notes are on the crystal's structure and ground state.", "An estimate puts this formula's other structure higher. It rests on a stored DFT result in the DFT code's r²SCAN+rVV10, shifted by a fit to the scale of the DFT code's r²SCAN. Only the shift depends on a structure that a learned potential relaxed."]}, "run_times": {"this_property": ["r²SCAN DFPT Γ-point phonons, permittivity and Born charges with their ground state (12 atoms, 54 k-points, 54-point k-mesh for the density and further k-points of its own for the field's response): 15 s on 16 vCPUs (AMD EPYC).", "r²SCAN single point with Berry-phase polarisation, 3 runs (12 atoms, 5×5×5 k-mesh): 15 to 31 s each on 4 vCPUs (AMD EPYC), summing to 74 s.", "Together these used 8.9 vCPU-minutes."]}}